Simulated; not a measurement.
{"fragment": "CH3C(CH2)NH2", "formula": "C3H7N", "face": "CoSi₂(110)", "about": "Part of a network of reactions for the thermal atomic layer deposition of CoSi2 on itself. The slab was cut from the crystal at rev-vdW-DF2's lattice (a = 5.349 Å), and is 7.6 Å thick, with its lowest 60% of atoms held and Co and Si outermost. In rev-vdW-DF2 its surface energy is 16% above that of the lowest face that was tried, (111), at chemical potentials midway between those of the film's equilibria with its two neighbouring solids. In rev-vdW-DF2's tests of this slab with Cl, CO and an adatom, a finer k-mesh than the energies' moved an energy of adsorption by up to 0.03 eV (1.8%), a wider cell (where the site was the same) by 0.02 eV (1.3%), and more held layers by 0.03 eV (1.8%), where the percentages are of those energies' mean size.", "method": "Plane-wave PAW DFT. rev-vdW-DF2 made the structures and vibrations, from starts that learned potentials proposed, and r²SCAN+rVV10, optB88-vdW and RPBE are single points on those structures. optB88-vdW is close kin to rev-vdW-DF2, so their agreement shows little, and RPBE has no dispersion, so it binds large fragments too weakly. A star marks what is adsorbed. Each fragment is alone in its cell on a clean face, where a film that grows is crowded and rough. Energies are electronic, with no zero-point energy unless they say so. The slab is Co30Si60, with its lowest 54 atoms held, in a cell of 1.21 nm² by 25 Å, with a dipole correction. Its k-mesh is 2×2 shifted for structures and 3×3 shifted for energies, which are extrapolated from a Gaussian smearing of 0.2 eV. Each energy had a search for lower electronic states. rev-vdW-DF2's also tested for a magnet, and the other methods have spin only where it found one. Free molecules and solids were relaxed in rev-vdW-DF2 too, in cells and meshes of their own, and each method has one cutoff for them and the slab. Atoms count as bonded within 1.22 times the sum of their covalent radii plus 0.1 Å, and hollows of different stacking aren't told apart. Wavenumbers are with the slab held still, so by the reduced mass the stretch of a bond to one of its atoms is too low, by up to about half where that atom is much the lighter.", "search": "The learned potential PET-MAD relaxed 112 starts, which were made by docking it at random sites. It then tried 64 changes to the lowest. Another learned potential relaxed 144 more starts. DFT relaxed 5 of the proposed structures.", "known_errors": ["Against 9 binding energies of H, O and small molecules on Ru, Rh and Ir, derived from measurements, the mean absolute error was 0.33 eV (29% of the mean size) in rev-vdW-DF2, 0.49 (43%) in r²SCAN+rVV10, 0.33 (29%) in optB88-vdW and 0.29 (25%) in RPBE. In rev-vdW-DF2, all of them were too strong. RPBE's error is mostly that of NH₃ and two alkanes, which it binds too weakly or not at all. In rev-vdW-DF2, 7 differences between them of over 0.2 eV (0.61 on average) were 25% off, and 100% had the right sign. So rev-vdW-DF2 missed our pass mark (0.2 eV and 25%, with differences under 50% off and 85% right in sign). Trends between faces are barely tested. No measured case had a halogen, a precursor or a large ligand, or was on Mo or a compound.", "A random 75 early fragments were searched again, about three times as hard and from another seed. In rev-vdW-DF2 that found a state over 0.1 eV lower (3% of a mean formation energy) in 6 of them, by at most 0.8 eV. The larger ones among them had had about 50 to 65 starts on PET-MAD, where later ones have 112."], "adsorption_energy_eV": {"reaction": "CH3C(CH2)NH2(g) → CH3C(CH2)NH2*", "rev-vdW-DF2": -1.67, "r²SCAN+rVV10": -1.9, "optB88-vdW": -1.74, "RPBE": -0.66, "range": "1.24 eV, 83% of their mean size (0.23 eV without RPBE)", "signs": "agree"}, "formation_energy_eV": {"reaction": "3 CH4(g) + NH3(g) → CH3C(CH2)NH2* + 4 H2(g)", "rev-vdW-DF2": 1.57, "r²SCAN+rVV10": 1.75, "optB88-vdW": 1.48, "RPBE": 2.99, "range": "1.51 eV, 78% of their mean size (0.27 eV without RPBE)", "signs": "agree"}, "desorption": {"about": "Whole, by detailed balance with an ideal gas, assuming that every collision sticks with no barrier, on 15 sites a nm². It may react sooner. The adsorbate's atoms vibrate harmonically on a rigid slab, with imaginary modes and those under 50 cm⁻¹ raised to that, which understates the entropy of what is loosely bound.", "°C": [200, 300, 400], "rev-vdW-DF2_zero_point_change_on_adsorbing_eV": 0.06, "free_energy_of_adsorption_at_10_Pa_eV": {"rev-vdW-DF2": [-0.21, 0.09, 0.38], "r²SCAN+rVV10": [-0.43, -0.14, 0.16], "optB88-vdW": [-0.28, 0.02, 0.32]}, "log10_rate_constant_per_s": {"rev-vdW-DF2": [1.8, 4.8, 6.8], "r²SCAN+rVV10": [-0.6, 2.8, 5.1], "optB88-vdW": [1.1, 4.2, 6.3], "range": [2.4, 2.0, 1.7]}, "unbound_at_this_structure_or_too_weakly_bound_for_a_rate_in": ["RPBE"]}, "in_rev-vdW-DF2": {"bonded": "C to 1 Si (×2); N to 1 Co", "bonds_to_the_slab_Å": {"C1–Si(s)": [1.95], "C4–Si(s)": [1.95], "N9–Co(s)": [2.08]}, "own_bonds_Å": {"C1–C4": 1.53, "C4–C5": 1.52, "C4–N9": 1.51}, "bader_charge_e": -1.08, "bader_charges_e": {"C1": -0.61, "C4": -0.28, "C5": 0.02, "N9": -0.99}, "work_function_eV": {"clean": 5.09, "with_it": 4.29}, "d_band_centre_of_the_bonded_atoms_when_clean_eV": -1.17, "largest_move_of_a_slab_atom_Å": 0.39, "wavenumbers_cm-1": "92 136 175 236 272 338 358 414 504 535 603 667 805 922 997 1000 1032 1064 1136 1160 1249 1352 1370 1429 1434 1550 2904 2906 2959 2972 3007 3255 3374", "poses_and_their_eV_above_it_on_the_structures_mesh": [["C to 1 Si (×2); N to 1 Co", 0.0], ["C to 1 Si (×2); N to 1 Co", 0.15], ["C to 1 Si (×2); N to 1 Co", 0.17], ["C to 1 Co and 1 Si; C to 1 Co; N to 1 Si", 0.44], ["C to 1 Co; C to 1 Si; N to 1 Si", 0.47]], "structure_Å": "C1 0.00 0.00 1.80; H2 0.05 -1.02 2.22; H3 -0.67 0.59 2.45; C4 1.42 0.57 1.76; C5 2.30 0.05 2.87; H6 2.41 -1.05 2.79; H7 3.31 0.48 2.83; H8 1.86 0.28 3.86; N9 1.43 2.09 1.78; H10 1.95 2.43 2.60; H11 0.47 2.46 1.84; Si(s) -0.79 -0.21 0.03; Si(s) 2.14 0.35 -0.04; Co(s) 2.38 2.82 0.07"}, "run_times": ["a search for a fragment's poses with the learned potential PET-MAD (101 atoms): 914 s on 16 vCPUs (Intel Xeon).", "relaxations with a learned potential, and not DFT (101 atoms): 23 s on one shared H100.", "rev-vdW-DF2 relaxation of a slab, 6 runs (90 to 101 atoms): 25 to 211 s each on 16 vCPUs (AMD EPYC).", "rev-vdW-DF2 single point on a slab, with a search for lower electronic states, 3 runs (90 to 101 atoms): 59 to 470 s each on 16 vCPUs (AMD EPYC, Intel Xeon).", "r²SCAN+rVV10 single point on a slab, with a search for lower electronic states, 2 runs (90 to 101 atoms): 132 to 217 s each on 16 vCPUs (AMD EPYC).", "optB88-vdW single point on a slab, with a search for lower electronic states, 2 runs (90 to 101 atoms): 104 to 154 s each on 16 vCPUs (Intel Xeon).", "RPBE single point on a slab, with a search for lower electronic states, 2 runs (90 to 101 atoms): 36 to 38 s each on 16 vCPUs (AMD EPYC).", "rev-vdW-DF2 force constants of an adsorbate by finite differences in the DFT code, 2 runs (101 atoms): 433 to 609 s each on 16 vCPUs (AMD EPYC)."]}